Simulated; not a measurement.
{"formula": "Y3ScGa2", "space_group": "Ibam", "property": "magnetic ground state among collinear orders", "method": {"name": "r²SCAN", "program": "dft", "known_error": "On metals with no moment on V to Ni or in an f shell in our tests, it told rightly whether a magnet has a net moment or is an antiferromagnet in 4 of 7, gave moments to 7 of 18 that have no magnetic order, and made weak magnets' moments several times too large. Its competing phases and elements may have used any of our builds. Put on one zero, their energies agreed within 0.13 meV per atom in nine of ten, but about one magnetic run in fifty ended in another state."}, "notes": ["The moments are spins alone, and a site's is that within a sphere whose radius is about 0.4 of its atom's shortest bond.", "A label such as Y1 counts that element's sites, in the structure's order.", "The polarisation is averaged over about 0.1 eV.", "r²SCAN can give a metal moments that are too large, or that the real one lacks, and can choose the wrong order."], "caution": "Some of these results are doubtful; see the notes after them.", "structure": {"cell": {"a": 6.253, "b": 15.656, "c": 6.23}, "sites": [["Y", "4a", 0, 0, 0.25], ["Y", "8j", 0.2414, 0.3193, 0], ["Sc", "4b", 0.5, 0, 0.25], ["Ga", "8j", 0.2404, 0.6279, 0]], "relaxed_in": "r²SCAN", "starting_structure": "a calculated one from the Alexandria database"}, "values": {"magnetic_order": "ferromagnetic", "kind_of_order_is_decided_in_this_method": true, "net_moment_μB_per_formula_unit": 2.31, "magnetisation_T": 0.18, "site_moments_μB": {"Y1": 0.28, "Y2": 0.18, "Sc": 0.44, "Ga": -0.04}, "spin_polarisation_at_fermi_level_percent": 69, "list_of_orders": [{"order": "parallel spins", "energy_meV_per_magnetic_atom": 0}, {"order": "another order (0.3 μB on only 1/3 of the Y)", "energy_meV_per_magnetic_atom": 30}, {"order": "spins opposed in half of the Sc–Sc pairs at 3.11 Å (0.1 μB on Y and 0.2 μB on Sc)", "energy_meV_per_magnetic_atom": 70}, {"order": "no moments", "energy_meV_per_magnetic_atom": 81}]}, "ground_state": {"method": "r²SCAN", "program": "dft", "energy_above_hull_meV_per_atom": 64}, "notes_on_the_results": {"notes": ["By their coarse meshes of k-points, the list's energies can be several meV off.", "This is the lowest state found from 23 collinear starts. The list's distances and energies, per magnetic atom, are from rougher runs with fewer k-points, on the structure relaxed from parallel spins. With the two compared states relaxed and with the full k-points, the best other state lies 27 meV per magnetic atom higher. The atoms that count as magnetic here are 1/3 of the Y and all of the Sc."]}}